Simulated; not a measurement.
{"formula": "Sr2Cu(HSeO3)2(SeO3)2", "space_group": "P-1", "property": "pair of antisites", "of": {"defect": "Cu and Sr on each other's sites", "charge": 0}, "method": {"name": "r²SCAN supercell, relaxed in a fixed cell", "program": "dft", "known_error": "It wasn't checked against measurement; in our tests larger cells changed it by up to 0.52 eV, and may change it by more where the two atoms aren't neighbours or leave their sites."}, "notes": ["Two nearby atoms of unlike elements, from among Cu and Sr, were exchanged in an antiferromagnetic supercell of 126 atoms that repeats every 12.1 Å, and all atoms were relaxed in the fixed cell.", "Only the neutral defect was calculated, though in a crystal with a gap a charged one may cost less.", "The remaining notes are on the crystal's structure and ground state.", "r²SCAN can choose the wrong magnetic order, or give one to a crystal that really has none."], "caution": "The crystal's structure or ground state is in some doubt; see the notes after the results.", "structure": {"cell": {"a": 5.269, "b": 6.997, "c": 9.157, "alpha": 66.76, "beta": 75.6, "gamma": 80.44}, "sites": [["Sr", "2i", 0.1692, 0.1913, 0.5586], ["Cu", "1a", 0, 0, 0], ["H", "2i", 0.3691, 0.5966, 0.2423], ["Se", "2i", 0.1959, 0.5458, 0.778], ["Se", "2i", 0.3997, 0.0352, 0.185], ["O", "2i", 0.1277, 0.5301, 0.6147], ["O", "2i", 0.1323, 0.7952, 0.7549], ["O", "2i", 0.2034, 0.8689, 0.1708], ["O", "2i", 0.3058, 0.1117, 0.8374], ["O", "2i", 0.3361, 0.9625, 0.3877], ["O", "2i", 0.4459, 0.4514, 0.2787]], "relaxed_in": "r²SCAN", "starting_structure": "a calculated one from the Materials Project"}, "values": {"energy_to_exchange_two_nearby_atoms_eV": 3.0}, "ground_state": {"method": "r²SCAN", "program": "dft", "energy_above_hull_meV_per_atom": 0, "magnetic_order": "antiferromagnetic"}, "notes_on_the_results": {"notes": ["The pair is Cu–Sr (3.64 Å), whose exchange takes 3.00 eV.", "The mean distance to the atoms that were nearest to each site goes from 1.94 to 2.41 Å with Sr on Cu's site (4 O) and from 2.64 to 2.59 Å with Cu on Sr's site (8 O, which end at 1.97 to 3.61 Å). Those atoms are each site's nearest before the swap, and needn't be so afterwards. The distances that shorten by 0.4 Å or more, to under 3.6 Å, are 1 O–Sr from 3.00 to 2.39 Å, 2 Cu–O from 2.60 to 1.99 Å, 2 Cu–O from 2.70 to 2.06 Å, 1 Cu–Se from 3.80 to 3.36 Å, 1 Cu–H from 3.25 to 2.48 Å, 1 Cu–H from 3.43 to 2.87 Å and 4 more, which may include new bonds. In all, 1 Cu, 1 Sr and 3 O move by 0.6 to 0.8 Å.", "The exchanged atoms' moments: Cu +0.7 μB, against +0.7 on its own site. Each is counted in a sphere whose size follows the atom's shortest bond, so part of a change can come from that. The crystal's gap in r²SCAN is 1.91 eV, and the swap leaves 1.0 empty states in it, about 1.1 eV above the valence band.", "A learned potential (PET-OMat) gave DFT its first guess. It also pushed the atoms around this pair to look for other minima, and the lowest that it reached in that way led DFT to a higher form. Also relaxed: the same pair from a pushed guess, 0.11 eV higher.", "The remaining notes are on the crystal's structure and ground state.", "Learned potentials relaxed some other structures of this formula and put them higher, and DFT didn't calculate them, so one may still be lower.", "Without a U, the gap in r²SCAN of a compound with moments on an open d shell can be several times too narrow."]}, "run_times": {"this_property": ["The learned potential PET-OMat, relaxations of a supercell with an antisite pair (126 atoms, 1 defect position): 4.9 min on 16 vCPUs (AMD EPYC).", "r²SCAN relaxation in a fixed cell, 3 runs (126 atoms, 4 k-points, spin-polarised): from 1.9 min to 2.4 min (both of those: 7 steps) on 16 vCPUs, summing to 6.2 min.", "r²SCAN single point, 6 runs (spin-polarised): from 15 s (42 atoms, 12 k-points) to 4.0 min (126 atoms, 12 k-points) on 16 vCPUs (Intel Xeon), summing to 12 min.", "Together these used 6.1 vCPU-hours.", "Its runs, timed or not, include those on the perfect crystal."]}}